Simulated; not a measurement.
{"formula": "La6MgZn3", "space_group": "P2_1/m", "property": "electric field gradients and quadrupole couplings", "method": {"name": "r²SCAN", "program": "dft", "known_error": "In our tests on 74 crystals, 83 quadrupole couplings of various elements lay typically 10% from the measured ones, and within 25% four times in five, though small ones can be far off."}, "notes": ["The gradients are for atoms at rest. Vzz is the tensor's principal value of largest size. A coupling is the size of eQVzz/h, for the isotope's tabulated quadrupole moment Q (Stone, IAEA, INDC(NDS)-0833, 2021). A site's number counts its element's sites in the structure's order."], "caution": "Some of these results are doubtful; see the notes after them.", "structure": {"cell": {"a": 9.646, "b": 5.331, "c": 11.805, "beta": 107.1}, "sites": [["La", "2e", 0.0317, 0.25, 0.4093], ["La", "2e", 0.2141, 0.25, 0.991], ["La", "2e", 0.3832, 0.25, 0.3497], ["La", "2e", 0.3995, 0.25, 0.6166], ["La", "2e", 0.6844, 0.25, 0.2135], ["La", "2e", 0.8602, 0.25, 0.8196], ["Mg", "2e", 0.5402, 0.25, 0.9132], ["Zn", "2e", 0.125, 0.25, 0.714], ["Zn", "2e", 0.7295, 0.25, 0.5261], ["Zn", "2e", 0.9598, 0.25, 0.1225]], "relaxed_in": "r²SCAN", "starting_structure": "a calculated one from the Alexandria database"}, "values": {"sites": {"La1": {"Vzz_1e21_V_per_m2": 3.76, "asymmetry": 0.57, "Vzz_axis": "at 62° to its shortest bond (to Zn)", "isotope": "139La", "quadrupole_coupling_size_MHz": 18.7, "highest_NQR_line_MHz": 3.87}, "La2": {"Vzz_1e21_V_per_m2": 2.35, "asymmetry": 0.48, "Vzz_axis": "at 27° to its shortest bond (to Zn)", "isotope": "139La", "quadrupole_coupling_size_MHz": 11.7, "highest_NQR_line_MHz": 2.44}, "La3": {"Vzz_1e21_V_per_m2": -4.09, "asymmetry": 0.73, "Vzz_axis": "towards a neighbouring Zn", "isotope": "139La", "quadrupole_coupling_size_MHz": 20.4, "highest_NQR_line_MHz": 4.12}, "La4": {"Vzz_1e21_V_per_m2": -12.5, "asymmetry": 0.19, "Vzz_axis": "at 82° to its shortest bond (to La)", "isotope": "139La", "quadrupole_coupling_size_MHz": 62.3, "highest_NQR_line_MHz": 13.3}, "La5": {"Vzz_1e21_V_per_m2": 1.4, "asymmetry": 0.25, "Vzz_axis": "towards a neighbouring La", "isotope": "139La", "quadrupole_coupling_size_MHz": 6.98, "highest_NQR_line_MHz": 1.49}, "La6": {"Vzz_1e21_V_per_m2": -7.2, "asymmetry": 0.26, "Vzz_axis": "at 87° to its shortest bond (to Zn)", "isotope": "139La", "quadrupole_coupling_size_MHz": 35.8, "highest_NQR_line_MHz": 7.63}, "Mg": {"Vzz_1e21_V_per_m2": 0.34, "asymmetry": 0.03, "isotope": "25Mg", "quadrupole_coupling_size_MHz": 1.65, "highest_NQR_line_MHz": 0.495}, "Zn1": {"Vzz_1e21_V_per_m2": -1.04, "asymmetry": 0.93, "isotope": "67Zn", "quadrupole_coupling_size_MHz": 3.08, "highest_NQR_line_MHz": 0.824}, "Zn2": {"Vzz_1e21_V_per_m2": 1.35, "asymmetry": 0.81, "isotope": "67Zn", "quadrupole_coupling_size_MHz": 3.99, "highest_NQR_line_MHz": 1.09}, "Zn3": {"Vzz_1e21_V_per_m2": -0.64, "asymmetry": 0.24, "isotope": "67Zn", "quadrupole_coupling_size_MHz": 1.88, "highest_NQR_line_MHz": 0.557}}}, "ground_state": {"method": "r²SCAN", "program": "dft", "energy_above_hull_meV_per_atom": 33, "magnetic_order": "none"}, "notes_on_the_results": {"notes": ["At Mg, Zn1, Zn2 and Zn3, a coarser mesh of k-points may change the gradient by up to a quarter, or by 0.04 × 10²¹ V/m² where it is small.", "Where the asymmetry is near 1, Vzz's sign and axis say little."]}, "run_times": {"this_property": ["r²SCAN single point with electric field gradients, 2 runs (20 atoms): 33 s (160 k-points) and 47 s (320 k-points) on 16 vCPUs (AMD EPYC)."]}}